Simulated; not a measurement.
{"formula": "Rh2CoSn", "space_group": "I4/mmm", "property": "optical response and colour of a metal", "method": {"name": "r²SCAN", "program": "dft", "known_error": "In our tests on 21 metals, its reflectance near 633 nm missed the measured one by 4 percentage points in the median, but by 19 to 28 in copper, TiN and AuAl₂, and in an earlier test by 38 in VN."}, "notes": ["The spectrum is that of independent particles, without local fields or spin–orbit coupling. The free electrons' damping isn't calculated, but taken as 0.1 eV. The transitions between bands are smeared by 0.1 eV, and their lifetimes, which would smooth peaks and dips, are left out.", "A reflectance is a flat surface's at normal incidence, and the colour is that of its mirror reflection in daylight. They and ε are means over polarisations. The film is free-standing and has that mean ε, and the sunlight is AM1.5G. The sphere is far smaller than the wavelength, and a value for a range is a mean over photon energy. The dip is the lowest clear local minimum from 390 to 750 nm, and its place is only rough.", "These are the figures of the magnetic order that is given, and can change much with that order. The plasma energy and colour can be far off if the moments are false.", "The lowest plasmon is taken as the first energy at which ε₁ rises through zero with an ε₂ under 2, or under 5 if that zero is sharp. The strongest peak of energy loss can lie far higher. Over 8 eV ε₁ often grazes zero, so the plasmon can be many eV wide, and another zero could have counted. Its energy hasn't been tested against measurement.", "The remaining notes are on the crystal's structure and ground state.", "r²SCAN puts the magnetic metals Cr, Fe and Co too low in energy beside many of their compounds, so one that has been made can seem unstable, most of all where that element is among its competing phases.", "r²SCAN can give a metal moments that are too large, or that the real one lacks, and can choose the wrong order."], "values": {"unscreened_plasma_energy_of_free_electrons_eV": 4.64, "least_unscreened_plasma_energy_over_polarisations_eV": 4.03, "polarisation_of_plasmon_and_onset": "along c", "lowest_plasmon_eV": 17.91, "interband_onset_eV": null, "reflectance_percent": {"450 nm": 51, "550 nm": 47, "633 nm": 50, "650 nm": 51}, "permittivity_at_633_nm": {"ε1": 3.3, "ε2": 19}, "dip_in_reflectance": {"wavelength_nm": 520, "reflectance_percent": 46}, "interband_ε2": {"0.5 eV": 17, "0.75 eV": 17, "1 eV": 19, "1.25 eV": 22, "1.5 eV": 24, "2 eV": 18, "3 eV": 19, "5 eV": 7.0}, "colour_CIELAB": {"L*": 74, "a*": 4, "b*": -3, "C*": 5}, "sunlight_absorbed_by_an_opaque_piece_percent": 46, "daylight_through_a_10_nm_film_percent": 26, "width_of_hyperbolic_range_eV": 0.0, "absorption_of_a_small_sphere_in_water_um2_per_um3": {"400 to 700 nm": 12, "700 to 1350 nm": 5.5}, "mean_interband_ε2_from_800_to_2500_nm": 20}, "structure": {"cell": {"a": 4.29, "c": 6.389}, "sites": [["Rh", "4d", 0, 0.5, 0.25], ["Co", "2a", 0, 0, 0], ["Sn", "2b", 0, 0, 0.5]], "relaxed_in": "r²SCAN", "starting_structure": "a calculated one from the Materials Project"}, "ground_state": {"method": "r²SCAN", "program": "dft", "energy_above_hull_meV_per_atom": 15, "magnetic_order": "ferromagnetic"}, "notes_on_the_results": {"notes": ["The free electrons' plasma energy is 4.64 eV (4.0 across c and 5.7 along c). The plasmon is given for light polarised along c, where the crystal conducts best. That polarisation's ε₁ first rises through zero at 1.51 eV, but with an ε₂ of 17 that is too damped to count as a plasmon. The lowest zero that is sharp, or has little loss, is the plasmon at 17.91 eV.", "Up to 8 eV, the mean ε₂ of the transitions between bands has local peaks of 24 at 1.4 eV and 21 at 2.8 eV. For light polarised along c, the ε₂ of the transitions between bands is already over 1 at 0.3 eV, the lowest energy that is looked at, so no onset is given. A clear window, in which it stays under 1 just above the plasmon, is looked for only where the plasmon lies under 5 eV.", "At 633 nm, depending on the polarisation, it reflects 51% across c and 47% along c, a contrast of 4 points.", "The absorption of a small sphere of it in water has no strong, clear peak between 0.5 and 5 eV, but rises to 55 μm² per μm³ by 5 eV. The sphere's plasmon needs ε₁ near −3.5 and a small ε₂.", "From 0.70 eV to 1.50 eV, ε₁ is negative for one polarisation and positive for another, and that is the widest of several such stretches. But to count as hyperbolic it has to be larger in size than ε₂ in both, and no such range is 0.05 eV wide. Within that stretch it comes nearest at 1.05 eV, where ε is 13 + 22i across c and −12 + 19i along c."]}, "run_times": {"this_property": ["r²SCAN single point with independent-particle optics (4 atoms, 3,888 k-points, 34 empty bands, spin-polarised): 30 min on 4 vCPUs (AMD EPYC)."]}}